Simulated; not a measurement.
{"formula": "ZrZnSb2", "space_group": "P4/mmm", "property": "relaxed structure and formation energy", "method": {"name": "r²SCAN", "program": "dft", "known_error": "On compounds other than oxides and halides in our tests, it missed measured formation enthalpies by 0.06 eV per atom and volumes by 1.6% on average. Its competing phases and elements may have used any of our builds. Put on one zero, their energies agreed within 0.13 meV per atom in nine of ten, but about one magnetic run in fifty ended in another state."}, "notes": ["A learned potential took the relaxation's first steps, and DFT finished it. No distortion of lower symmetry was looked for, except any that an order of spins or orbitals brings, so the crystal may be unstable against one.", "The values with spin–orbit coupling rest on a further run, with no atom moved. All the others leave it out.", "The hull is built from a list of measured and predicted phases of these elements, in the same method. Most of those were relaxed by a learned potential and then loosely by DFT, which in a few left the potential's cell as it was.", "In our tests the cohesive energies of 22 transition metals missed by 0.4 eV per atom on average, and a compound carries its elements' errors in proportion.", "The states at the Fermi level are averaged over about 0.1 eV.", "The formation energy is relative to ω-Zr (lower in r²SCAN than its usual form), hcp Zn and rhombohedral Sb.", "Our list of phases has no other structure of this formula, so none was compared."], "structure": {"cell": {"a": 3.804, "c": 6.048}, "sites": [["Zr", "1a", 0, 0, 0], ["Zn", "1b", 0, 0, 0.5], ["Sb", "2h", 0.5, 0.5, 0.2487]], "relaxed_in": "r²SCAN", "before_relaxation": {"source": "a calculated one from the Alexandria database", "space_group": "P4/mmm", "cell": {"a": 3.816, "c": 6.124}, "sites": [["Zr", "1a", 0, 0, 0], ["Zn", "1b", 0, 0, 0.5], ["Sb", "2h", 0.5, 0.5, 0.2468]]}}, "values": {"formation_energy_eV_per_atom": -0.334, "energy_above_hull_meV_per_atom": 150, "cohesive_energy_eV_per_atom": 3.4, "band_gap_eV": 0.0, "states_at_fermi_level_per_eV_per_atom": 0.33, "unenhanced_sommerfeld_coefficient_mJ_per_K2_per_mol_of_atoms": 0.77, "density_g_per_cm3": 7.59, "volume_Å3_per_atom": 21.88, "magnetic_order": "none", "formation_energy_with_spin_orbit_eV_per_atom": -0.333, "band_gap_with_spin_orbit_eV": 0.0, "states_at_fermi_level_with_spin_orbit_per_eV_per_atom": 0.31, "dimensions_of_bonding": 3, "is_polar": false, "nearest_neighbours_Å": {"Sb–Sb": 3.01, "Zr–Zn": 3.02}, "neighbours": {"Zr": "2 Zn at 3.02 Å and 8 Sb at 3.08 Å", "Zn": "2 Zr at 3.02 Å and 8 Sb at 3.09 Å", "Sb": "2 Sb at 3.01 and 3.04 Å, 4 Zr at 3.08 Å and 4 Zn at 3.09 Å"}, "shortest_distances_of_other_pairs_Å": {"Zr–Zr": 3.8, "Zn–Zn": 3.8}, "lowest_mixture_of_other_formulas": [{"formula": "ZrSb2", "space_group": "Pnnm", "share_of_atoms": 0.692, "formation_energy_eV_per_atom": -0.637, "structure_is_from": "the Materials Project"}, {"formula": "ZrZn12", "space_group": "I4/mmm", "share_of_atoms": 0.25, "formation_energy_eV_per_atom": -0.151, "structure_is_from": "Alexandria"}, {"formula": "ZnSb2", "space_group": "P2_1/c", "share_of_atoms": 0.058, "formation_energy_eV_per_atom": -0.097, "structure_is_by_analogy": true}], "energy_above_that_mixture_meV_per_atom": 150}, "notes_on_the_results": {"notes": ["No lower state came from starting with parallel or opposed spins."]}, "run_times": {"relaxation_and_ground_state": ["The learned potential PET-MAD, first guess at the structure, which DFT may not use (4 atoms): 9 s on 4 vCPUs (AMD EPYC).", "r²SCAN single point, 13 runs: from 5 s (4 atoms, 400 k-points, light settings) to 15 s (8 atoms, 250 k-points, spin-polarised, light settings) on 4 vCPUs (Intel Xeon), summing to 2.0 min.", "r²SCAN relaxation (4 atoms, 400 k-points, 5 steps): 14 s on 4 vCPUs (Intel Xeon).", "r²SCAN relaxation (4 atoms, 2,366 k-points, 5 steps): 12 s on 16 vCPUs (Intel Xeon).", "r²SCAN single point with band energies (4 atoms, 500 k-points, bands at 233 k-points): 17 s on 4 vCPUs (Intel Xeon).", "r²SCAN single point with density of states (4 atoms, 1,728 k-points): 25 s on 4 vCPUs (Intel Xeon).", "r²SCAN+SOC single point with density of states (4 atoms, 1,728 k-points): 17 s on 16 vCPUs (Intel Xeon).", "Together these used 20 vCPU-minutes."]}}